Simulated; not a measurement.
{"formula": "Ti2VPd", "space_group": "Ama2", "property": "magnetic ground state among collinear orders", "method": {"name": "r²SCAN", "program": "dft", "known_error": "On metals of V to Ni other than oxides and halides in our tests, it told rightly whether a magnet has a net moment or is an antiferromagnet in 82 of 96, made strong magnets' net moments 14% too large on average, and gave moments to 13 of 22 that have no magnetic order. Its competing phases and elements may have used any of our builds. Put on one zero, their energies agreed within 0.13 meV per atom in nine of ten, but about one magnetic run in fifty ended in another state."}, "notes": ["The moments are spins alone, and a site's is that within a sphere whose radius is about 0.4 of its atom's shortest bond.", "A label such as Ti2 counts that element's sites, in the structure's order.", "Plain r²SCAN's moments in the antiferromagnetic metals that we tested were about right where the measured ones are large, but 1 to 2 μB too high where those are about 2 μB or less. Plain r²SCAN also gives moments, small or large, to many metals that have no magnetic order."], "caution": "Some of these results are doubtful; see the notes after them.", "values": {"magnetic_order": "antiferromagnetic", "kind_of_order_is_decided_in_this_method": true, "net_moment_μB_per_formula_unit": 0.0, "site_moments_μB": {"Ti2": [0.07, -0.07], "V": [1.5, -1.5], "Pd": [0.04, -0.04]}, "list_of_orders": [{"order": "the ground state's order (spins opposed in all of the V–V pairs at 3.01 Å and none at 4.67 Å)", "energy_meV_per_magnetic_atom": -96}, {"order": "spins opposed in none of the Ti1–V pairs at 2.96 Å, half of the V–V pairs at 3.01 Å and half at 4.67 Å (0.3 μB on only half of the Ti)", "energy_meV_per_magnetic_atom": -85}, {"order": "spins opposed in none of the V–V pairs at 3.01 Å and all at 4.67 Å", "energy_meV_per_magnetic_atom": -81}, {"order": "parallel spins (0.3 μB on Ti and 0.9 μB on V)", "energy_meV_per_magnetic_atom": 0}]}, "structure": {"cell": {"a": 4.963, "b": 7.085, "c": 7.011}, "sites": [["Ti", "4a", 0, 0, 0], ["Ti", "4b", 0.25, 0.1277, 0.3872], ["V", "4b", 0.25, 0.3802, 0.137], ["Pd", "4b", 0.25, 0.2573, 0.7576]], "relaxed_in": "r²SCAN", "starting_structure": "a calculated one from the Open Quantum Materials Database"}, "ground_state": {"method": "r²SCAN", "program": "dft", "energy_above_hull_meV_per_atom": 53}, "notes_on_the_results": {"notes": ["By their coarse meshes of k-points, the list's energies can be several meV off.", "The crystal lies 53 meV per atom above another structure of this formula, one from OQMD in space group P4/mmm.", "Spins are opposed in all of the V–V pairs at 3.01 Å. The spins form alternating (101) layers, 2.0 Å apart.", "This is the lowest state found from 21 collinear starts. The list's distances and energies, per V, are from rougher runs with fewer k-points, on one structure close to the final one. With the two compared states relaxed and with the full k-points, this state lies 74 meV per V below the state that parallel spins led to. Some spins of a parallel start turned over by themselves, so there is no relaxed parallel state to compare with. One of the rougher runs did end with its spins parallel (0.4 μB on Ti and 0.9 μB on V), at −0.5 on the list's scale. The list leaves out further states, from −57 up."]}}